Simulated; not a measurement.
{"formula": "Cu3Mo2O9", "space_group": "Pnma", "property": "electronic permittivity and Born charges", "method": {"name": "HSE06 perturbation theory, with the ions held, on the structure from r²SCAN, in its magnetic order and averaged over that order's domains", "program": "dft", "known_error": "In our tests of HSE06 on 15 magnetic insulators, beside four in which it gave no value or didn't finish, the electronic permittivity was typically 6% from the measured one, and no crystal's mean error was much over 10%, except in two compounds of Eu, whose values were 20 and 51% too high."}, "notes": ["The indices and the reflectance, at normal incidence, hold well below the gap and above the vibrations, and the polarisability is by Clausius and Mossotti's relation. A single permittivity is a mean over directions, and the single index and the reflectance follow from the mean electronic permittivity. The principal indices are listed lowest first, and the birefringence is their spread.", "Tensors have x along a and y in the plane of a and b, and a Born tensor is that of the atom at its site's listed position, with a row for each direction of the field. An element's sites are numbered in the structure's order.", "The structure's stability wasn't tested in HSE06.", "The remaining notes are on the crystal's structure and ground state.", "A real form can lie above another if it is made at high pressure or temperature. DFT can also misrank two forms, as r²SCAN puts rutile above anatase, and hcp Co above bcc.", "r²SCAN can choose the wrong magnetic order, or give one to a crystal that really has none."], "caution": "Some of these results are doubtful; see the notes after them.", "values": {"electronic_permittivity": 3.79, "refractive_index": 1.95, "principal_refractive_indices": [1.895, 1.935, 2.01], "birefringence": 0.115, "reflectance_below_the_gap": 0.103, "electronic_polarisability_Å3_per_formula_unit": 22.3, "electronic_permittivity_tensor": [[3.59, 0, 0], [0, 4.04, 0], [0, 0, 3.74]], "born_charges_e": [{"site": "Cu1", "mean": 2.3, "tensor": [[2.51, 0.65, 0.53], [-0.1, 2.36, -0.29], [0.13, 0.02, 2.03]]}, {"site": "Cu2", "mean": 2.41, "tensor": [[1.63, 0, -0.17], [0, 2.83, 0], [0.16, 0, 2.76]]}, {"site": "Cu3", "mean": 2.62, "tensor": [[2.57, 0, -0.16], [0, 2.92, 0], [-0.27, 0, 2.35]]}, {"site": "Mo1", "mean": 4.32, "tensor": [[3.87, 0, -0.26], [0, 4.58, 0], [-0.35, 0, 4.51]]}, {"site": "Mo2", "mean": 4.2, "tensor": [[4.16, 0, 0.36], [0, 4.48, 0], [-0.11, 0, 3.94]]}, {"site": "O1", "mean": -1.67, "tensor": [[-3.13, 0, -1.08], [0, -0.72, 0], [-0.7, 0, -1.15]]}, {"site": "O2", "mean": -1.95, "tensor": [[-1.81, 0, -0.07], [0, -2.23, 0], [0.22, 0, -1.82]]}, {"site": "O3", "mean": -1.74, "tensor": [[-0.69, 0, 0.68], [0, -0.69, 0], [0.41, 0, -3.84]]}, {"site": "O4", "mean": -1.36, "tensor": [[-0.59, 0, -0.09], [0, -0.57, 0], [0.11, 0, -2.92]]}, {"site": "O5", "mean": -1.58, "tensor": [[-3.1, 0, -0.3], [0, -0.7, 0], [-0.54, 0, -0.94]]}, {"site": "O6", "mean": -1.91, "tensor": [[-1.44, -0.81, -0.55], [-1.2, -3.03, -0.73], [-0.53, -0.53, -1.25]]}, {"site": "O7", "mean": -1.86, "tensor": [[-1.27, 0.53, -0.4], [0.94, -3.09, 0.9], [-0.52, 0.8, -1.21]]}]}, "structure": {"cell": {"a": 7.776, "b": 6.836, "c": 14.595}, "sites": [["Cu", "4a", 0, 0, 0], ["Cu", "4c", 0.156, 0.25, 0.1344], ["Cu", "4c", 0.3022, 0.25, 0.9327], ["Mo", "4c", 0.1379, 0.25, 0.3813], ["Mo", "4c", 0.2493, 0.25, 0.6583], ["O", "4c", 0.0435, 0.25, 0.607], ["O", "4c", 0.0932, 0.25, 0.0066], ["O", "4c", 0.176, 0.25, 0.2625], ["O", "4c", 0.2232, 0.25, 0.7749], ["O", "4c", 0.4185, 0.25, 0.0975], ["O", "8d", 0.1279, 0.5373, 0.1231], ["O", "8d", 0.2313, 0.0358, 0.431]], "relaxed_in": "r²SCAN", "starting_structure": "a calculated one from the Materials Project"}, "ground_state": {"method": "r²SCAN", "program": "dft", "energy_above_hull_meV_per_atom": 10, "magnetic_order": "antiferromagnetic"}, "notes_on_the_results": {"notes": ["Where the gap without exact exchange is narrow or closed, as it is here, HSE06's electronic permittivity can be far off.", "The remaining notes are on the crystal's structure and ground state.", "The crystal's relaxation began in space group Pna2_1 with 56 atoms in the primitive cell, and ended within 0.03 Å of the higher symmetry of space group Pnma.", "Another structure of this formula, one from the Materials Project in space group P-1, lies 7 meV per atom below the crystal.", "In its magnetic order, a distortion shifts atoms by up to 0.01 Å, which is averaged out in the structure that is given.", "Without a U, the gap in r²SCAN of a compound with moments on an open d shell can be several times too narrow."]}, "run_times": {"this_property": ["HSE06 single point (56 atoms, 12 k-points, spin-polarised): 12 min on 16 vCPUs (Intel Xeon).", "HSE06 DFPT permittivity and Born charges with their ground state (56 atoms, 12 k-points, further k-points of its own for the field's response, spin-polarised): 2.0 h on 32 vCPUs (Intel Xeon).", "Together these used 67 vCPU-hours."]}}